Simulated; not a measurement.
{"formula": "ScCoC", "space_group": "C2/m", "property": "relaxed structure and formation energy", "method": {"name": "r²SCAN", "program": "dft", "known_error": "On alloys and other crystals with few anions or none in our tests, it missed measured formation enthalpies by 0.05 eV per atom and volumes by 1.5% on average. Its competing phases and elements may have used any of our builds. Put on one zero, their energies agreed within 0.13 meV per atom in nine of ten, but about one magnetic run in fifty ended in another state."}, "notes": ["A learned potential took the relaxation's first steps, and DFT finished it. No distortion of lower symmetry was looked for, except any that an order of spins or orbitals brings, so the crystal may be unstable against one.", "The hull is built from a list of measured and predicted phases of these elements, in the same method. Most of those were relaxed by a learned potential and then loosely by DFT, which in a few left the potential's cell as it was.", "In our tests the cohesive energies of 22 transition metals missed by 0.4 eV per atom on average, and a compound carries its elements' errors in proportion.", "The states at the Fermi level are averaged over about 0.1 eV.", "The formation energy is relative to hcp Sc (ferromagnetic in r²SCAN, unlike the real metal; the moments lower that metal by about 40 meV per Sc atom), ferromagnetic fcc Co (lower in r²SCAN than its usual form) and graphite.", "r²SCAN puts the magnetic metals Cr, Fe and Co too low in energy beside many of their compounds, so one that has been made can seem unstable, most of all where that element is among its competing phases. In our tests, the formation energies of CoSb, Co₂P, Zr₂Co, HfCo₂, FeGe, FeSi and Cr₃Si lay about 0.1 to 0.2 eV per atom above measured ones, but those of Pt's alloys with Cr or Fe (CrPt₃, FePt, FePt₃ and Fe₃Pt) lay about as far below."], "values": {"formation_energy_eV_per_atom": -0.311, "energy_above_hull_meV_per_atom": 114, "cohesive_energy_eV_per_atom": 5.77, "band_gap_eV": 0.0, "states_at_fermi_level_per_eV_per_atom": 0.36, "unenhanced_sommerfeld_coefficient_mJ_per_K2_per_mol_of_atoms": 0.85, "density_g_per_cm3": 5.32, "volume_Å3_per_atom": 12.07, "magnetic_order": "none", "dimensions_of_bonding": 3, "is_polar": false, "nearest_neighbours_Å": {"Co–C": 1.88, "Sc–C": 2.3}, "neighbours": {"Sc": "4 C (1 at 2.30, 2 at 2.35 and 1 at 2.69 Å), 5 Co (1 at 2.61, 2 at 2.75 and 2 at 2.98 Å) and 6 Sc at 3.04 to 3.46 Å [2 more Co at 3.38 Å]", "Co": "3 C (2 at 1.88 and 1 at 1.93 Å), 2 Co at 2.39 Å and 5 Sc (1 at 2.61, 2 at 2.75 and 2 at 2.98 Å)", "C": "3 Co (2 at 1.88 and 1 at 1.93 Å) and 4 Sc (1 at 2.30, 2 at 2.35 and 1 at 2.69 Å)"}, "lowest_mixture_of_other_formulas": [{"formula": "Sc3CoC4", "space_group": "Immm", "share_of_atoms": 0.667, "formation_energy_eV_per_atom": -0.535, "structure_is_from": "the Materials Project"}, {"formula": "ScCo2", "space_group": "Fd-3m", "share_of_atoms": 0.25, "formation_energy_eV_per_atom": -0.275, "structure_is_from": "the Materials Project"}, {"formula": "Co", "share_of_atoms": 0.083}], "energy_above_that_mixture_meV_per_atom": 114}, "structure": {"cell": {"a": 8.646, "b": 3.218, "c": 5.425, "beta": 106.39}, "sites": [["Sc", "4i", 0.1075, 0, 0.3217], ["Co", "4i", 0.3457, 0, 0.1138], ["C", "4i", 0.2145, 0, 0.7601]], "relaxed_in": "r²SCAN", "before_relaxation": {"source": "a calculated one from the Alexandria database", "space_group": "C2/m", "cell": {"a": 8.679, "b": 3.249, "c": 5.446, "beta": 106.27}, "sites": [["Sc", "4i", 0.1083, 0, 0.3223], ["Co", "4i", 0.3463, 0, 0.1137], ["C", "4i", 0.2146, 0, 0.7593]]}}, "notes_on_the_results": {"notes": ["Through its 4 C, Sc shares edges with 3 Sc and 1 Co, and corners with 6 Sc (Sc–C–Sc 86 to 132°) and 10 Co. Through its 3 C, Co shares edges with 1 Sc and 2 Co, and corners with 10 Sc and 2 Co (Co–C–Co 118°).", "Another structure of this formula, one built by analogy with a form of LuCoC, in space group P4_2/mmc, lies 72 meV per atom below the crystal. That structure has a formation energy of −0.383 eV per atom and 13.0 Å³ per atom, and is listed with 6 atoms in its primitive cell. On its own mesh of k-points, that structure's gap is zero in r²SCAN.", "No lower state came from starting with parallel or opposed spins."]}, "run_times": {"relaxation_and_ground_state": ["The learned potential PET-OMat, first guess at the structure, which DFT may not use (6 atoms): 8 s on 4 vCPUs (Intel Xeon).", "r²SCAN single point, 9 runs (6 atoms): from 8 s (120 k-points, spin-polarised) to 25 s (512 k-points, spin-polarised, light settings) on 4 vCPUs (Intel Xeon), summing to 2.2 min.", "r²SCAN single point, 4 runs (12 atoms, spin-polarised, light settings): from 9 s (288 k-points) to 13 s (242 k-points) on 16 vCPUs, summing to 43 s.", "r²SCAN relaxation (6 atoms, 576 k-points, 7 steps): 17 s on 16 vCPUs (Intel Xeon).", "r²SCAN single point with band energies (6 atoms, 672 k-points, bands at 852 k-points): 13 s on 16 vCPUs (Intel Xeon).", "Together these used 29 vCPU-minutes."]}}